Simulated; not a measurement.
{"formula": "MnPd8Pt2", "space_group": "C2/m", "property": "magnetic moments under pressure", "method": {"name": "r²SCAN, from cells of slightly less and more volume with the shape and atoms relaxed, at 0 K", "program": "dft", "known_error": "In our tests of r²SCAN on three strongly magnetic metals, the net moment's fall with pressure was within 12% of the measured one in two of them, but three times too small in YFe₂, and in 29 crystals whose d ln m/d ln V was 1 or more, another meta-GGA found no magnetic order in half, and typically differed by a factor of two in the rest."}, "notes": ["The values leave out spin–orbit coupling.", "The remaining notes are on the crystal's structure and ground state.", "r²SCAN can give a metal moments that are too large, or that the real one lacks, and can choose the wrong order."], "structure": {"cell": {"a": 14.132, "b": 3.91, "c": 6.158, "beta": 104.81}, "sites": [["Mn", "2a", 0, 0, 0], ["Pd", "4i", 0.09, 0, 0.4482], ["Pd", "4i", 0.1813, 0, 0.9099], ["Pd", "4i", 0.3656, 0, 0.8213], ["Pd", "4i", 0.4549, 0, 0.2706], ["Pt", "4i", 0.2748, 0, 0.3672]], "relaxed_in": "r²SCAN", "starting_structure": "a calculated one from the Alexandria database"}, "values": {"log_moment_slope_with_log_volume": 1.19, "hydrostatic_bulk_modulus_GPa": 189}, "ground_state": {"method": "r²SCAN", "program": "dft", "energy_above_hull_meV_per_atom": 17, "magnetic_order": "ferromagnetic"}, "notes_on_the_results": {"notes": ["With 2% less and more volume (steps of 0.02 in ln V), and the shape and atoms relaxed, in the same magnetic order, the pressure changes by +3.99 and −3.58 GPa, which is a bulk modulus of 189 GPa. Each 1% of volume changes a by 0.35%, b by 0.32% and c by 0.32%, and the angles too.", "The integral of the spin density's size, which is 0.68 μB per atom, changes by −2.63% when squeezed and by +2.14% when stretched, so d ln m/d ln V is 1.19. The net moment changes by −0.179 and +0.144 μB per formula unit."]}, "run_times": {"this_property": ["r²SCAN relaxation in a fixed cell, 9 runs (11 atoms, 600 k-points, spin-polarised): from 37 s (1 step) to 79 s (2 steps) on 16 vCPUs, summing to 7.7 min."]}}